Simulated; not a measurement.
{"material": "amorphous Zn₄₉Ga₂₅Zr₂₀In₆ oxide", "nominal_atomic_percent": {"Ga": 10.62, "In": 2.55, "O": 57.54, "Zn": 20.81, "Zr": 8.49}, "how_its_cells_were_made": "The learned potential PET-MAD-S 1.6 cooled 6 melts of about 99 atoms (starting temperature 3000 to 4100 K) at 66 to 90 K/ps, with its pressure corrected to DFT's, to 45% of their starting temperature, and then to 300 K in a few ps. VASP, in r²SCAN+rVV10 without spin, then relaxed each glass's atoms and volume at 0 K. Springs kept the hot anions from pairing. So fast a quench leaves more disorder than a real glass has, and the composition may really crystallise or unmix.", "cell": "Number 5 of 6. One cell's values scatter about the glass's.", "atoms_in_the_cell": {"Ga": 11, "In": 3, "O": 58, "Zn": 21, "Zr": 8}, "structure": {"method": "A learned potential's quench, last relaxed in r²SCAN+rVV10 by our DFT code.", "cubic_cell_side_angstrom": 10.7, "positions_angstrom": {"Ga": [[2.37, 0.92, 4.53], [9.44, 4.76, 1.66], [8.23, 7.57, 0.79], [5.77, 9.06, 1.51], [6.75, 7.42, 4.24], [6.96, 4.28, 3.62], [1.59, 3.36, 2.26], [0.54, 0.35, 1.99], [6.05, 2.07, 10.41], [10.54, 6.16, 7.36], [2.82, 9.16, 0.32]], "In": [[4.01, 6.39, 2.31], [9.93, 9.81, 4.49], [9.36, 1.85, 10.49]], "O": [[5.82, 4.85, 2.3], [0.64, 3.91, 3.81], [7.28, 5.71, 4.75], [3.64, 9.71, 7.04], [7.43, 9.24, 0.74], [2.9, 4.68, 2.87], [8.37, 2.91, 5.51], [1.91, 3.18, 0.41], [4.63, 2.4, 0.87], [8.86, 10.63, 6.14], [1.06, 9.25, 5.47], [1.72, 9.09, 9.61], [0.82, 4.86, 8.3], [5.69, 3.04, 4.25], [2.43, 7.79, 1.54], [8.39, 8.29, 4.5], [9.94, 7.92, 0.15], [6.31, 3.79, 9.76], [8.65, 5.61, 7.84], [2.92, 2.11, 3.13], [3.29, 7.48, 8.25], [5.56, 6.18, 8.03], [10.69, 2.2, 1.97], [5.37, 2.72, 7.04], [0.48, 5.34, 1.26], [7.51, 1.55, 0.68], [10.49, 7.88, 8.03], [4.24, 5.72, 0.3], [3.28, 10.15, 3.86], [0.08, 9.32, 2.53], [1.58, 6.77, 6.45], [0.49, 10.45, 7.84], [8.88, 6.51, 2.19], [8.81, 10.59, 9.06], [2.65, 4.28, 6.05], [10.18, 5.49, 5.64], [6.71, 8.71, 8.05], [0.38, 2.28, 8.98], [5.81, 7.6, 2.63], [3.04, 1.65, 6.07], [9.29, 4.0, 10.68], [5.64, 10.58, 2.56], [8.61, 3.76, 2.97], [7.27, 6.52, 10.38], [2.4, 0.11, 1.1], [5.66, 0.67, 9.25], [8.84, 0.76, 3.51], [10.69, 0.26, 0.18], [3.35, 4.09, 8.61], [0.23, 2.31, 6.22], [8.45, 2.38, 8.5], [3.25, 6.87, 4.23], [5.9, 0.32, 5.97], [0.65, 0.8, 3.98], [4.61, 8.78, 0.1], [2.92, 1.48, 8.66], [0.57, 6.94, 3.66], [5.77, 8.39, 5.43]], "Zn": [[9.41, 6.65, 4.27], [7.29, 9.55, 6.38], [7.46, 0.61, 2.31], [4.2, 3.27, 5.51], [4.55, 7.03, 9.64], [5.03, 10.0, 4.56], [5.27, 4.3, 8.1], [4.9, 7.97, 7.14], [4.46, 3.38, 2.65], [2.68, 5.72, 7.79], [0.56, 4.31, 10.14], [6.18, 5.16, 0.45], [6.75, 2.0, 5.74], [8.44, 4.69, 6.16], [7.33, 6.92, 8.42], [3.95, 0.82, 2.02], [2.27, 8.51, 4.2], [7.03, 9.99, 9.5], [1.75, 1.32, 10.22], [8.16, 4.19, 9.06], [3.59, 3.9, 10.53]], "Zr": [[1.8, 2.87, 7.55], [4.46, 0.77, 7.56], [1.71, 5.52, 4.7], [10.37, 9.38, 9.43], [1.77, 8.77, 7.33], [0.47, 7.39, 1.73], [9.93, 2.44, 4.16], [9.7, 1.19, 7.46]]}}, "density": {"method": "The volume that VASP's r²SCAN+rVV10 gave after the learned potential's quench.", "known_error": "It was 4% from the measured density (root mean square) in 45 oxide glasses and dense films.", "g_per_cm3": 5.61}, "thermal_conductivity": {"method": "Calculated by the harmonic theory of Allen and Feldman, in r²SCAN+rVV10 without spin, by our plane-wave PAW DFT code. That relaxed the cell's atoms again at its volume, to 0.003 eV/Å, and found its force constants by perturbation theory, at 500 eV and Γ. They were interpolated to 4×4×4 wavevectors, with the long-ranged forces of the Born charges. A mode's diffusivity sums its couplings to the others by the heat flux, and we gave that sum's delta function a Gaussian's standard deviation of 0.98 meV, which is four spacings of the lower half of the modes. The modes have Bose–Einstein statistics, and the structure is frozen at every temperature. Anharmonicity, the long free paths of sound waves, any electrons' heat and a film's interfaces are left out.", "known_error": "It usually reads low, and it failed its check on films. For about 55 bulk oxide glasses at room temperature, it gave a median 0.8 of the measured value, and 0.65 to 1.1 for eight in ten. About a quarter of those were measured as diffusivities, which we multiplied by our own heat capacities. For 19 oxide and nitride films the median was 0.8 too, but that range was 0.5 to 1.6, and it predicted the changes between one laboratory's films no better than assuming none. In–Zn and In–Ga–Zn oxides read 0.45 to 0.75, and no oxide of Hf or Zr could be checked. Other temperatures are nearly unchecked, and the cold values can be much lower still, as Si₃N₄'s was at 100 K.", "at_300_k_w_per_m_k": 0.893, "along_x_y_and_z_at_300_k_w_per_m_k": [0.888, 0.92, 0.87], "by_temperature_w_per_m_k": {"100 K": 0.494, "150 K": 0.658, "200 K": 0.767, "250 K": 0.841, "300 K": 0.893, "400 K": 0.955, "500 K": 0.989, "600 K": 1.01}}, "dielectric_response": {"method": "Perturbation theory in r²SCAN+rVV10 by our DFT code, on a shifted 2×2×2 mesh, with the ions' part from the harmonic modes at Γ. One soft mode can dominate that part in a cell.", "known_error": "These weren't themselves checked against measurements. In 356 oxide cells both constants were a median 2% above those of a method in VASP, whose static constant erred by about 25% against measured oxides. That one was 1.6 to 1.8 times too high for five of nine films with much La or Zr, and only 0.4 to 0.6 of the four highest measured constants, those of Nb₂O₅, SrTa₂O₆, LaLuO₃ and a bismuth borate.", "electronic_dielectric_constant": 4.12, "static_dielectric_constant": 17.3, "mean_born_charges_e": {"Ga": 2.95, "In": 3.39, "O": -2.2, "Zn": 2.13, "Zr": 5.05}}, "run_times": ["r²SCAN+rVV10 relaxation, perturbation theory with a field and Allen–Feldman sums in our DFT code (101 atoms): 618 s on 16 vCPUs (AMD EPYC)."]}